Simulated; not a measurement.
{"formula": "BiMnVO5", "space_group": "P-1", "property": "infrared spectrum", "method": {"name": "r²SCAN+U (U = 1.7 eV on Mn and 1 eV on V), from the harmonic vibrations at Γ and the Born charges, with those charges from Berry phases, and with the electronic permittivity in HSE06", "program": "dft", "known_error": "In our tests of r²SCAN on 200 measured infrared and Raman lines of 41 crystals, half of the frequencies were within 1.6% and nine in ten within 7%, soft ones worst, but no intensity was compared with a measurement; none of those tests was on a magnet."}, "notes": ["In our tests HSE06's electronic permittivity was 5% below the measured one in MnO, and 7 to 25% below PBEsol+U's in four oxides.", "By symmetry, the optical modes are 24Ag, seen in Raman spectra alone; and 21Au, seen in infrared spectra alone.", "The lines are at their harmonic, transverse frequencies. Stability away from Γ wasn't calculated. Intensities are areas, averaged over directions and for a mole of the formula as it's written. A relative one has the largest as 100, and is null where symmetry forbids the line. Only the main shares of the kinetic energy are given. A line with no motion named may still stretch bonds.", "The values leave out spin–orbit coupling.", "The remaining notes are on the crystal's structure and ground state.", "In our tests on oxides, the gap in r²SCAN with a U missed measured ones by 0.5 eV on average, and was about as often too wide as too narrow.", "r²SCAN+U can choose the wrong magnetic order, or give one to a crystal that really has none."], "values": {"infrared_active_lines": 21, "strongest_line_cm-1": 743, "its_intensity_km_per_mol": 1788, "total_intensity_km_per_mol": 7606, "highest_polar_longitudinal_frequency_cm-1": 913, "lines": [{"frequency_cm-1": 61, "symmetry": "Ag", "relative_intensity": null, "raman_active": true, "kinetic_energy": "Bi 82%"}, {"frequency_cm-1": 86, "symmetry": "Ag", "relative_intensity": null, "raman_active": true, "kinetic_energy": "Bi 94%"}, {"frequency_cm-1": 102, "symmetry": "Au", "relative_intensity": 5, "raman_active": false, "kinetic_energy": "Bi 42%, O 31%, V 15%"}, {"frequency_cm-1": 113, "symmetry": "Ag", "relative_intensity": null, "raman_active": true, "kinetic_energy": "O 47%, V 36%", "motion": "shifts VO₄ groups"}, {"frequency_cm-1": 113, "symmetry": "Au", "relative_intensity": 8, "raman_active": false, "kinetic_energy": "Bi 39%, Mn 28%, O 23%"}, {"frequency_cm-1": 119, "symmetry": "Ag", "relative_intensity": null, "raman_active": true, "kinetic_energy": "O 32%, Bi 28%, Mn 27%"}, {"frequency_cm-1": 133, "symmetry": "Ag", "relative_intensity": null, "raman_active": true, "kinetic_energy": "Mn 52%, O 23%"}, {"frequency_cm-1": 134, "symmetry": "Au", "relative_intensity": 7, "raman_active": false, "kinetic_energy": "O 37%, Bi 31%, V 24%"}, {"frequency_cm-1": 147, "symmetry": "Ag", "relative_intensity": null, "raman_active": true, "kinetic_energy": "O 63%, V 19%"}, {"frequency_cm-1": 162, "symmetry": "Au", "relative_intensity": 3, "raman_active": false, "kinetic_energy": "O 52%, Mn 41%"}, {"frequency_cm-1": 174, "symmetry": "Ag", "relative_intensity": null, "raman_active": true, "kinetic_energy": "Bi 41%, O 34%, Mn 16%"}, {"frequency_cm-1": 184, "symmetry": "Ag", "relative_intensity": null, "raman_active": true, "kinetic_energy": "Mn 47%, O 40%"}, {"frequency_cm-1": 191, "symmetry": "Au", "relative_intensity": 29, "raman_active": false, "kinetic_energy": "O 43%, Mn 33%, V 19%"}, {"frequency_cm-1": 204, "symmetry": "Au", "relative_intensity": 13, "raman_active": false, "kinetic_energy": "O 60%, Mn 32%"}, {"frequency_cm-1": 204, "symmetry": "Ag", "relative_intensity": null, "raman_active": true, "kinetic_energy": "Mn 41%, O 39%, V 16%"}, {"frequency_cm-1": 218, "symmetry": "Au", "relative_intensity": 13, "raman_active": false, "kinetic_energy": "O 64%, Mn 29%"}, {"frequency_cm-1": 226, "symmetry": "Ag", "relative_intensity": null, "raman_active": true, "kinetic_energy": "O 63%, Mn 24%"}, {"frequency_cm-1": 234, "symmetry": "Ag", "relative_intensity": null, "raman_active": true, "kinetic_energy": "O 53%, Mn 28%"}, {"frequency_cm-1": 237, "symmetry": "Au", "relative_intensity": 11, "raman_active": false, "kinetic_energy": "O 59%, Mn 33%"}, {"frequency_cm-1": 251, "symmetry": "Au", "relative_intensity": 9, "raman_active": false, "kinetic_energy": "O 61%, Mn 24%"}, {"frequency_cm-1": 255, "symmetry": "Ag", "relative_intensity": null, "raman_active": true, "kinetic_energy": "O 74%, Mn 18%", "motion": "stretches Mn–O"}, {"frequency_cm-1": 284, "symmetry": "Au", "relative_intensity": 7, "raman_active": false, "kinetic_energy": "O 92%", "motion": "stretches Mn–O"}, {"frequency_cm-1": 307, "symmetry": "Ag", "relative_intensity": null, "raman_active": true, "kinetic_energy": "O 85%", "motion": "stretches Mn–O"}, {"frequency_cm-1": 317, "symmetry": "Au", "relative_intensity": 8, "raman_active": false, "kinetic_energy": "O 85%", "motion": "bends VO₄ groups"}, {"frequency_cm-1": 337, "symmetry": "Ag", "relative_intensity": null, "raman_active": true, "kinetic_energy": "O 98%", "motion": "bends VO₄ groups"}, {"frequency_cm-1": 355, "symmetry": "Au", "relative_intensity": 0, "raman_active": false, "kinetic_energy": "O 92%", "motion": "bends VO₄ groups"}, {"frequency_cm-1": 357, "symmetry": "Ag", "relative_intensity": null, "raman_active": true, "kinetic_energy": "O 84%", "motion": "bends VO₄ groups"}, {"frequency_cm-1": 372, "symmetry": "Au", "relative_intensity": 8, "raman_active": false, "kinetic_energy": "O 95%", "motion": "bends VO₄ groups"}, {"frequency_cm-1": 379, "symmetry": "Ag", "relative_intensity": null, "raman_active": true, "kinetic_energy": "O 89%", "motion": "bends VO₄ groups"}, {"frequency_cm-1": 381, "symmetry": "Au", "relative_intensity": 9, "raman_active": false, "kinetic_energy": "O 79%, V 20%", "motion": "bends VO₄ groups"}, {"frequency_cm-1": 387, "symmetry": "Ag", "relative_intensity": null, "raman_active": true, "kinetic_energy": "O 87%", "motion": "bends VO₄ groups"}, {"frequency_cm-1": 392, "symmetry": "Au", "relative_intensity": 11, "raman_active": false, "kinetic_energy": "O 85%", "motion": "bends VO₄ groups"}, {"frequency_cm-1": 415, "symmetry": "Ag", "relative_intensity": null, "raman_active": true, "kinetic_energy": "O 93%", "motion": "bends VO₄ groups"}, {"frequency_cm-1": 431, "symmetry": "Au", "relative_intensity": 21, "raman_active": false, "kinetic_energy": "O 92%", "motion": "stretches Mn–O and Bi–O"}, {"frequency_cm-1": 461, "symmetry": "Ag", "relative_intensity": null, "raman_active": true, "kinetic_energy": "O 97%", "motion": "stretches Bi–O"}, {"frequency_cm-1": 504, "symmetry": "Au", "relative_intensity": 52, "raman_active": false, "kinetic_energy": "O 88%", "motion": "stretches Bi–O"}, {"frequency_cm-1": 561, "symmetry": "Ag", "relative_intensity": null, "raman_active": true, "kinetic_energy": "O 97%", "motion": "stretches Bi–O and Mn–O"}, {"frequency_cm-1": 727, "symmetry": "Ag", "relative_intensity": null, "raman_active": true, "kinetic_energy": "O 61%, V 39%", "motion": "stretches V–O antisymmetrically"}, {"frequency_cm-1": 743, "symmetry": "Au", "relative_intensity": 100, "raman_active": false, "kinetic_energy": "O 64%, V 35%", "motion": "stretches V–O antisymmetrically"}, {"frequency_cm-1": 748, "symmetry": "Ag", "relative_intensity": null, "raman_active": true, "kinetic_energy": "O 64%, V 35%", "motion": "stretches V–O antisymmetrically"}, {"frequency_cm-1": 785, "symmetry": "Au", "relative_intensity": 57, "raman_active": false, "kinetic_energy": "O 71%, V 28%", "motion": "stretches V–O antisymmetrically"}, {"frequency_cm-1": 799, "symmetry": "Au", "relative_intensity": 28, "raman_active": false, "kinetic_energy": "O 85%", "motion": "stretches V–O"}, {"frequency_cm-1": 809, "symmetry": "Ag", "relative_intensity": null, "raman_active": true, "kinetic_energy": "O 86%", "motion": "stretches V–O"}, {"frequency_cm-1": 862, "symmetry": "Ag", "relative_intensity": null, "raman_active": true, "kinetic_energy": "O 80%, V 20%", "motion": "stretches V–O"}, {"frequency_cm-1": 867, "symmetry": "Au", "relative_intensity": 27, "raman_active": false, "kinetic_energy": "O 81%, V 19%", "motion": "stretches V–O"}]}, "structure": {"cell": {"a": 5.371, "b": 6.926, "c": 7.005, "alpha": 109.93, "beta": 107.81, "gamma": 96.54}, "sites": [["Bi", "2i", 0.0987, 0.2582, 0.0351], ["Mn", "2i", 0.3275, 0.868, 0.7252], ["V", "2i", 0.341, 0.3195, 0.6152], ["O", "2i", 0.0916, 0.2828, 0.3714], ["O", "2i", 0.2229, 0.1602, 0.7293], ["O", "2i", 0.2636, 0.9994, 0.0506], ["O", "2i", 0.3818, 0.7438, 0.4253], ["O", "2i", 0.4311, 0.5851, 0.7892]], "relaxed_in": "r²SCAN+U (U = 1.7 eV on Mn and 1 eV on V)", "starting_structure": "a calculated one from the Materials Project"}, "ground_state": {"method": "r²SCAN+U", "program": "dft", "energy_above_hull_meV_per_atom": 0, "magnetic_order": "antiferromagnetic"}, "notes_on_the_results": {"notes": ["The Born charges, as means over directions and each element's atoms, are 4.33 for Bi, 2.61 for Mn, 3.86 for V and −2.16 for O."]}, "run_times": {"this_property": ["r²SCAN+U finite-difference Γ-point phonons with their ground state (32 atoms, 36 k-points, spin-polarised): 5.8 min on one H100 GPU.", "r²SCAN+U single point with Berry-phase polarisation, 18 runs (32 atoms, 4×4×4 k-mesh, spin-polarised): 24 to 28 s each on one H100 GPU, summing to 8.1 min.", "r²SCAN+U single point with Berry-phase polarisation, 31 runs (32 atoms, 4×4×4 k-mesh, spin-polarised): 2.6 to 6.2 min each on 16 vCPUs, summing to 2.0 h.", "HSE06 single point (32 atoms, 18 k-points, spin-polarised): 65 s on 16 vCPUs (AMD EPYC).", "HSE06 DFPT permittivity and Born charges with their ground state (32 atoms, 18 k-points, spin-polarised): 29 min on 32 vCPUs (Intel Xeon).", "Together these used 48 vCPU-hours and 14 min of an H100."]}}